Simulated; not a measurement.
{"formula": "La3YO6", "space_group": "Ia-3", "property": "pair of antisites", "of": {"defect": "La and Y on each other's sites", "charge": 0}, "method": {"name": "r²SCAN supercell, relaxed in a fixed cell", "program": "dft", "known_error": "It wasn't checked against measurement; in seven tests a larger cell changed it by up to 0.34 eV, and may change it by more where the two atoms aren't neighbours or leave their sites."}, "notes": ["Two nearby atoms of unlike elements, from among La and Y, were exchanged in a supercell of 80 atoms that repeats every 11.2 Å, and all atoms were relaxed in the fixed cell.", "Only the neutral defect was calculated, though in a crystal with a gap a charged one may cost less.", "The remaining notes are on the crystal's structure and ground state.", "The gap in r²SCAN is typically 20 to 30% too narrow, by our tests."], "caution": "Some of these results are doubtful; see the notes after them.", "values": {"energy_to_exchange_two_nearby_atoms_eV": -0.1}, "structure": {"cell": {"a": 11.192}, "sites": [["La", "24d", 0.2815, 0, 0.25], ["Y", "8a", 0, 0, 0], ["O", "48e", 0.0954, 0.1343, 0.6266]], "relaxed_in": "r²SCAN", "starting_structure": "an ordered model of a disordered alloy, made by putting other elements into a structure from the Materials Project or the Crystallography Open Database and relaxing it with the learned potential PET-OMat"}, "ground_state": {"method": "r²SCAN", "program": "dft", "energy_above_hull_meV_per_atom": 23, "magnetic_order": "none"}, "notes_on_the_results": {"notes": ["The cheapest pair is La–Y (4.21 Å), whose exchange takes −0.10 eV. Since that is below zero, the crystal is lower with some atoms exchanged than in this order.", "The mean distance to the atoms that were nearest to each site goes from 2.43 to 2.32 Å with Y on La's site (6 O) and from 2.33 to 2.45 Å with La on Y's site (6 O).", "The crystal's gap in r²SCAN is 3.48 eV, and the swap leaves no level deep in it, and no free electrons or holes.", "A learned potential (PET-OMat) gave DFT its first guesses, and found no other low minimum by pushing the atoms around this pair, leaving aside any in which it goes back. Also relaxed: La–Y (3.72 Å), 0.01 eV higher.", "The remaining notes are on the crystal's structure and ground state.", "Another structure of this formula, one built by analogy in space group R-3, lies 20 meV per atom below the crystal."]}, "run_times": {"this_property": ["The learned potential PET-OMat, relaxations of a supercell with an antisite pair (80 atoms, 2 defect positions): 23 s on 16 vCPUs (Intel Xeon).", "r²SCAN relaxation in a fixed cell, 3 runs (80 atoms, 4 k-points): from 27 s (4 steps) to 35 s (5 steps) on 16 vCPUs (AMD EPYC), summing to 96 s.", "r²SCAN single point, 7 runs: from 12 s (40 atoms, 54 k-points) to 2.4 min (80 atoms, 3×3×3 k-mesh) on 16 vCPUs (AMD EPYC), summing to 6.5 min.", "r²SCAN single point (40 atoms, 2×2×2 k-mesh): 16 s on 4 vCPUs (AMD EPYC).", "Together these used 2.3 vCPU-hours.", "Its runs, timed or not, include those on the perfect crystal."]}}